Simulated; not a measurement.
{"material": "amorphous SiO₂/largely crystalline HfO₂ with an oxide layer of 50% Ca and 50% La", "family": "dipole layers between amorphous silica and largely crystalline hafnia", "design": {"dopant": "Ca", "codopant": "La", "share": 50}, "added_cations_1e14_per_cm2": {"Ca": 3.63, "La": 3.63}, "method": "Learned potentials made this structure. NEP89 quenched the two films, and PET-MAD relaxed them, and then, with every mass set to 25 u, melted the middle of the stack at 5000 K, held it at 3200 K for 4.5 ps, cooled it to 1400 K in 9 ps and then to 100 K, and relaxed it. r²SCAN at 500 eV (PAW, Γ point, dipole correction) then relaxed it for up to 12 steps, towards 0.12 eV/Å. Atoms tagged 0 stayed where the potentials put them, and those tagged 2 moved as one body. The undoped stacks' and crystalline oxides' values were calculated beforehand in the DFT code, with the same PAW files. A threshold shift is the vacuum step of a blank, which is the same stack with a layer of HfO₂, less this stack's.", "check_against_measurements": "This method missed its check: for six elements, differences between mean shifts were 0.32 V off, where 0.25 was allowed and predicting no change gives 0.44. That supports a large change's direction, and not its size. The other quantities are unchecked. No measured shift was compared for Ca.", "limits": "There is no silicon channel, gate metal or fixed charge, and the layer was put at the interface by hand. The potentials have no explicit long-range electrostatics. PET-MAD's energies favour large dipoles more than r²SCAN's do, so it probably exaggerates differences between layers. The slab's free faces can set its gap. The melt's height is fixed by an assumed volume for each oxide, which the added thickness mostly repeats.", "note": "This is one small glass. Its step scatters from glass to glass by 0.6 to 1.2 V, depending on the layer, so only the mean of many is a prediction. A state's shares are as the DFT code divides it among the atoms, and another division would give other shares.", "zero_of_the_shifts": "The blank only adds HfO₂ to HfO₂, which should shift nothing, yet its vacuum step lies 0.26 ± 0.05 V from that of the stack with no layer, for an unknown cause. So the zero of these shifts is unsure by about that much, and those from the blank were mostly more negative than the measured ones.", "threshold_shift_of_all_cells_V": {"mean": -0.722, "standard_error": 0.076, "cells": 127, "mean_from_the_stack_with_no_layer": -0.454}, "r2SCAN": {"vacuum_step_hafnia_less_silica_eV": -1.464, "slab_gap_eV": 3.798, "highest_filled_state_shares": {"O": 0.93, "Si": 0.04, "Hf": 0.0, "Ca": 0.03, "La": 0.0}, "lowest_empty_state_shares": {"O": 0.42, "Si": 0.0, "Hf": 0.52, "Ca": 0.01, "La": 0.05}, "threshold_shift_V": -0.129, "largest_force_left_eV_per_angstrom": 0.049, "dopants": {"Ca": {"effective_coordination_number": 4.26, "oxygen_bond_angstrom": 2.292, "share_of_its_oxygens_on_Si": 0.69, "share_of_its_oxygens_on_Hf": 0.31}, "La": {"effective_coordination_number": 5.49, "oxygen_bond_angstrom": 2.448, "share_of_its_oxygens_on_Si": 0.5, "share_of_its_oxygens_on_Hf": 0.55}}, "Si_O_Si_bridges": 41, "oxygens_on_one_Si": 14, "O_O_bonds": 0}, "structure_from_the_learned_potentials": {"cell_angstrom": [10.5, 10.5, 29.0], "elements": "O O O Si O Si O Si O O O Si Si O Si O Si O O Si O O O Si Si O O O Si Si O Si O Si O Si O Si O Si O O Si O Si O O O O Si O O O O O O O O O O Si O Si O Si O O O O O Si O O O O O Hf O Hf Hf Hf Hf O O O O Hf O O Hf O O Hf O O Hf O O Hf O O O Hf O O O O Hf O Hf Hf O O O Hf O Hf O Hf O Hf O O Hf O O O O O O O O O O Hf Hf O Hf O Hf O O Hf O O Ca Ca O Ca O O La Ca O O La La O La O O O", "tags": "000101100101110000010110110111000110101010011011010010101100001101010001111121112211212122222212221121112121221222111212111222212112112122122112111111111111111111", "positions_angstrom": [[5.747, 2.725, 7.618], [1.735, 3.892, 5.649], [0.318, 4.396, 7.795], [6.442, 2.846, 9.072], [6.294, 5.914, 7.478], [4.91, 3.856, 11.7], [1.503, 3.615, 9.911], [0.259, 4.372, 6.168], [9.318, 0.576, 5.387], [7.227, 6.405, 9.96], [5.131, 6.697, 5.382], [9.674, 9.723, 10.617], [0.718, 4.905, 9.318], [3.088, 1.51, 10.84], [8.843, 1.992, 6.047], [10.344, 5.91, 5.765], [7.461, 5.685, 8.58], [9.013, 8.357, 6.027], [1.593, 8.544, 7.751], [6.722, 10.418, 10.323], [6.5, 4.325, 5.427], [5.583, 9.281, 9.895], [6.394, 0.497, 11.824], [5.953, 2.95, 6.028], [1.537, 7.958, 9.262], [5.256, 7.296, 14.718], [3.918, 0.04, 8.614], [10.24, 5.285, 10.658], [0.311, 6.011, 12.082], [4.261, 8.996, 8.961], [9.634, 3.344, 5.558], [9.035, 6.769, 6.229], [1.346, 0.962, 8.42], [2.222, 2.793, 11.128], [5.235, 2.634, 12.812], [6.416, 5.857, 5.848], [0.26, 8.639, 10.021], [2.049, 9.017, 6.269], [6.878, 1.291, 9.421], [10.226, 0.905, 8.45], [8.974, 3.891, 15.232], [4.352, 7.884, 7.72], [3.193, 3.701, 6.377], [1.478, 6.34, 9.119], [4.29, 6.138, 15.38], [0.735, 9.336, 5.411], [3.035, 8.372, 9.923], [5.444, 5.28, 12.194], [9.304, 1.963, 7.616], [6.727, 1.816, 12.786], [8.743, 6.346, 7.802], [9.842, 10.011, 7.724], [1.351, 2.474, 12.477], [4.4, 3.028, 5.464], [8.091, 9.531, 10.291], [3.531, 5.275, 6.858], [5.457, 3.37, 10.256], [3.281, 3.999, 11.726], [7.236, 1.981, 5.712], [2.794, 10.474, 6.376], [9.833, 9.723, 6.124], [7.792, 6.409, 5.274], [9.2, 8.473, 13.203], [9.788, 8.62, 14.738], [3.943, 6.858, 6.484], [9.945, 0.735, 10.046], [7.516, 4.09, 8.897], [9.844, 9.645, 12.242], [2.828, 7.73, 5.671], [3.059, 2.506, 7.499], [2.815, 0.906, 7.729], [6.927, 1.299, 14.307], [5.558, 8.382, 20.056], [1.907, 10.219, 16.222], [6.088, 0.236, 19.285], [2.32, 8.466, 20.084], [0.418, 5.628, 23.296], [8.756, 0.351, 19.619], [10.347, 9.585, 16.535], [3.519, 9.098, 15.82], [2.169, 8.293, 22.191], [7.416, 5.629, 23.296], [10.284, 1.166, 16.007], [1.051, 5.915, 19.15], [7.418, 6.881, 21.712], [4.44, 5.386, 18.837], [9.167, 8.292, 22.194], [9.136, 8.154, 19.932], [7.415, 4.157, 21.908], [5.664, 3.042, 22.198], [0.416, 9.408, 21.908], [9.165, 4.481, 23.723], [7.418, 0.377, 23.302], [7.415, 1.631, 21.72], [6.554, 7.796, 17.718], [0.417, 0.376, 23.302], [5.672, 9.73, 23.723], [2.167, 4.479, 23.726], [0.303, 0.912, 19.69], [0.336, 7.67, 17.178], [7.42, 9.41, 21.905], [3.563, 2.518, 17.657], [7.336, 1.806, 19.544], [3.296, 9.137, 13.818], [5.662, 1.673, 23.674], [5.039, 10.294, 15.84], [2.165, 6.921, 23.664], [0.298, 4.161, 19.425], [5.667, 6.924, 23.666], [3.916, 5.629, 23.294], [3.847, 10.016, 19.788], [3.913, 4.156, 21.906], [9.165, 9.728, 23.726], [9.168, 1.671, 23.674], [1.94, 1.852, 16.5], [3.199, 1.946, 14.955], [4.814, 7.302, 18.48], [2.164, 1.669, 23.677], [9.298, 2.809, 16.79], [5.664, 4.483, 23.72], [7.528, 9.137, 19.066], [2.319, 0.685, 19.715], [0.506, 2.313, 18.251], [2.165, 3.039, 22.201], [0.416, 6.88, 21.711], [3.917, 6.882, 21.711], [2.169, 9.727, 23.721], [9.541, 6.997, 12.521], [9.169, 6.922, 23.668], [9.756, 4.548, 17.726], [3.879, 9.122, 18.049], [0.417, 1.629, 21.719], [2.088, 3.424, 20.086], [2.971, 6.073, 14.397], [9.165, 3.041, 22.2], [3.93, 3.606, 19.306], [3.914, 1.63, 21.719], [5.67, 8.293, 22.192], [9.219, 2.954, 20.087], [3.919, 0.376, 23.301], [3.921, 9.409, 21.908], [0.397, 9.822, 18.511], [0.554, 7.819, 19.247], [0.417, 4.156, 21.909], [1.675, 6.802, 11.902], [7.683, 5.451, 11.757], [2.464, 3.924, 13.963], [7.834, 2.865, 12.277], [3.316, 0.744, 12.9], [0.324, 4.955, 13.324], [1.166, 3.587, 15.865], [0.087, 5.672, 15.78], [9.805, 2.8, 13.376], [5.668, 2.944, 20.033], [7.505, 2.346, 17.574], [3.81, 7.263, 12.496], [6.913, 9.009, 15.392], [8.416, 9.564, 17.225], [5.418, 2.356, 15.847], [4.816, 4.644, 15.643], [3.737, 7.064, 16.658], [7.612, 8.494, 13.31]]}, "structure_after_r2SCAN": {"cell_angstrom": [10.5, 10.5, 29.0], "elements": "O O O Si O Si O Si O O O Si Si O Si O Si O O Si O O O Si Si O O O Si Si O Si O Si O Si O Si O Si O O Si O Si O O O O Si O O O O O O O O O O Si O Si O Si O O O O O Si O O O O O Hf O Hf Hf Hf Hf O O O O Hf O O Hf O O Hf O O Hf O O Hf O O O Hf O O O O Hf O Hf Hf O O O Hf O Hf O Hf O Hf O O Hf O O O O O O O O O O Hf Hf O Hf O Hf O O Hf O O Ca Ca O Ca O O La Ca O O La La O La O O O", "tags": "000101100101110000010110110111000110101010011011010010101100001101010001111121112211212122222212221121112121221222111212111222212112112122122112111111111111111111", "positions_angstrom": [[5.747, 2.725, 7.618], [1.735, 3.892, 5.649], [0.318, 4.396, 7.795], [6.474, 2.816, 9.054], [6.294, 5.914, 7.478], [4.947, 3.748, 11.696], [1.602, 3.65, 9.83], [0.259, 4.372, 6.168], [9.318, 0.576, 5.387], [7.205, 6.4, 9.955], [5.131, 6.697, 5.382], [9.655, 9.678, 10.518], [0.757, 4.904, 9.266], [3.12, 1.466, 10.696], [8.843, 1.992, 6.047], [10.344, 5.91, 5.765], [7.461, 5.685, 8.58], [9.013, 8.357, 6.027], [1.593, 8.544, 7.751], [6.75, 10.362, 10.208], [6.5, 4.325, 5.427], [5.604, 9.24, 9.812], [6.434, 0.383, 11.721], [5.953, 2.95, 6.028], [1.55, 7.933, 9.246], [5.131, 7.249, 14.512], [3.918, 0.04, 8.614], [10.207, 5.224, 10.522], [0.283, 5.942, 11.932], [4.257, 8.997, 8.932], [9.634, 3.344, 5.558], [9.035, 6.769, 6.229], [1.346, 0.962, 8.42], [2.271, 2.752, 11.001], [5.278, 2.516, 12.789], [6.416, 5.857, 5.848], [0.267, 8.609, 9.981], [2.049, 9.017, 6.269], [6.924, 1.254, 9.34], [10.226, 0.905, 8.45], [8.785, 3.793, 14.894], [4.352, 7.884, 7.72], [3.193, 3.701, 6.377], [1.516, 6.328, 9.038], [4.168, 6.069, 15.133], [0.735, 9.336, 5.411], [3.04, 8.369, 9.903], [5.487, 5.169, 12.174], [9.304, 1.963, 7.616], [6.754, 1.682, 12.684], [8.743, 6.346, 7.802], [9.842, 10.011, 7.724], [1.337, 2.382, 12.287], [4.4, 3.028, 5.464], [8.107, 9.471, 10.1], [3.531, 5.275, 6.858], [5.483, 3.278, 10.246], [3.324, 3.903, 11.684], [7.236, 1.981, 5.712], [2.794, 10.474, 6.376], [9.833, 9.723, 6.124], [7.792, 6.409, 5.274], [9.044, 8.353, 12.99], [9.547, 8.496, 14.538], [3.943, 6.858, 6.484], [9.95, 0.718, 10.042], [7.516, 4.09, 8.897], [9.733, 9.581, 12.144], [2.828, 7.73, 5.671], [3.059, 2.506, 7.499], [2.815, 0.906, 7.729], [6.984, 1.128, 14.19], [5.333, 8.362, 19.72], [1.725, 10.126, 15.907], [5.845, 0.21, 18.925], [2.086, 8.413, 19.726], [0.174, 5.6, 22.93], [8.524, 0.325, 19.285], [10.167, 9.526, 16.233], [3.342, 8.993, 15.538], [1.924, 8.265, 21.825], [7.172, 5.601, 22.93], [10.113, 1.089, 15.629], [0.781, 5.825, 18.78], [7.174, 6.853, 21.346], [4.234, 5.327, 18.536], [8.923, 8.264, 21.828], [8.905, 8.119, 19.591], [7.171, 4.129, 21.542], [5.42, 3.013, 21.832], [0.172, 9.379, 21.542], [8.921, 4.453, 23.357], [7.174, 0.348, 22.936], [7.171, 1.602, 21.354], [6.365, 7.754, 17.401], [0.173, 0.348, 22.936], [5.427, 9.701, 23.357], [1.923, 4.451, 23.36], [0.096, 0.816, 19.364], [0.166, 7.61, 16.866], [7.175, 9.382, 21.539], [3.389, 2.445, 17.362], [7.105, 1.781, 19.188], [3.148, 9.015, 13.537], [5.418, 1.645, 23.308], [4.818, 10.248, 15.518], [1.921, 6.893, 23.298], [0.044, 4.071, 19.077], [5.422, 6.896, 23.3], [3.671, 5.601, 22.928], [3.669, 9.983, 19.425], [3.669, 4.128, 21.54], [8.921, 9.7, 23.36], [8.924, 1.643, 23.308], [1.762, 1.762, 16.236], [3.015, 1.866, 14.704], [4.638, 7.235, 18.17], [1.92, 1.641, 23.311], [9.071, 2.693, 16.429], [5.42, 4.455, 23.354], [7.316, 9.108, 18.732], [2.116, 0.626, 19.327], [0.254, 2.205, 17.927], [1.92, 3.01, 21.835], [0.172, 6.852, 21.345], [3.673, 6.853, 21.344], [1.925, 9.699, 23.355], [9.506, 6.908, 12.362], [8.925, 6.894, 23.302], [9.502, 4.43, 17.38], [3.692, 9.05, 17.716], [0.172, 1.601, 21.353], [1.844, 3.356, 19.726], [2.887, 6.013, 14.118], [8.921, 3.013, 21.834], [3.705, 3.559, 18.992], [3.67, 1.602, 21.353], [5.425, 8.265, 21.826], [8.928, 2.954, 19.735], [3.675, 0.348, 22.935], [3.677, 9.381, 21.541], [0.174, 9.739, 18.202], [0.336, 7.739, 18.928], [0.173, 4.128, 21.543], [1.639, 6.716, 11.695], [7.687, 5.322, 11.685], [2.355, 3.883, 13.81], [7.831, 2.73, 12.122], [3.028, 0.614, 12.735], [0.271, 4.862, 13.139], [0.989, 3.497, 15.624], [-0.129, 5.598, 15.544], [9.8, 2.644, 13.184], [5.448, 2.91, 19.687], [7.264, 2.284, 17.218], [3.817, 7.166, 12.267], [6.758, 9.036, 15.067], [8.224, 9.546, 16.913], [5.243, 2.264, 15.564], [4.674, 4.573, 15.401], [3.548, 6.966, 16.393], [7.457, 8.32, 13.005]]}, "run_times": ["melt and quench of 2 cells with the learned potential PET-MAD, 64 runs (162 atoms): 2,109 to 5,651 s each on 4 vCPUs (AMD EPYC, Intel Xeon).", "r²SCAN relaxation, 128 runs (162 atoms): 99 to 1,797 s each on 16 vCPUs (AMD EPYC, Intel Xeon).", "HSE06 single point, 4 runs (162 atoms): 420 to 709 s each on 16 vCPUs (AMD EPYC)."]}